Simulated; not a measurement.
{"formula": "BaMg3(CO3)4", "space_group": "R32", "property": "dielectric response", "method": {"name": "r²SCAN perturbation theory, at 0 K", "program": "dft", "known_error": "In our tests against measurements, in r²SCAN, electronic permittivities of main-group and closed-shell compounds were typically 4% too high (65 crystals)."}, "notes": ["The indices and the reflectance, at normal incidence, hold well below the gap and above the vibrations, and the polarisability is by Clausius and Mossotti's relation. A single permittivity is a mean over directions, and the single index and the reflectance follow from the mean electronic permittivity. The principal indices are listed lowest first, and the birefringence is their spread.", "Tensors have x along a and y in the plane of a and b, and a Born tensor is that of the atom at its site's listed position, with a row for each direction of the field. An element's sites are numbered in the structure's order.", "The listed frequencies are harmonic, at Γ and transverse, with each degenerate set given once. Stability away from Γ wasn't calculated.", "The remaining notes are on the crystal's structure and ground state.", "The gap in r²SCAN is typically 20 to 30% too narrow, by our tests."], "caution": "Some of these results are doubtful; see the notes after them.", "values": {"static_permittivity": null, "electronic_permittivity": 2.68, "ionic_permittivity": null, "refractive_index": 1.64, "principal_refractive_indices": [1.532, 1.688, 1.688], "birefringence": 0.156, "reflectance_below_the_gap": 0.058, "electronic_polarisability_Å3_per_formula_unit": 18.7, "static_permittivity_tensor": null, "electronic_permittivity_tensor": [[2.85, 0, 0], [0, 2.85, 0], [0, 0, 2.35]], "born_charges_e": [{"site": "Ba", "mean": 2.67, "tensor": [[2.65, 0, 0], [0, 2.65, 0], [0, 0, 2.71]]}, {"site": "Mg", "mean": 2.33, "tensor": [[2.42, 0, 0], [0, 2.4, -0.01], [0, 0.08, 2.16]]}, {"site": "C1", "mean": 2.21, "tensor": [[3.1, 0, 0], [0, 3.1, 0], [0, 0, 0.44]]}, {"site": "C2", "mean": 2.16, "tensor": [[2.84, 0, 0], [0, 3.15, 0.69], [0, 0.34, 0.5]]}, {"site": "O1", "mean": -1.53, "tensor": [[-2.41, 0, 0], [0, -1.28, -0.07], [0, -0.01, -0.91]]}, {"site": "O2", "mean": -1.52, "tensor": [[-2.56, 0, 0], [0, -1.1, -0.16], [0, -0.09, -0.9]]}, {"site": "O3", "mean": -1.53, "tensor": [[-2.47, 0.1, -0.24], [0.14, -1.18, -0.2], [-0.16, -0.23, -0.95]]}], "infrared_active_frequencies_cm-1": [24, 75, 133, 164, 165, 178, 202, 220, 230, 244, 261, 277, 278, 295, 296, 320, 360, 364, 390, 687, 706, 722, 733, 851, 866, 880, 1109, 1407, 1422, 1532, 1545], "permittivity_that_each_adds": null, "other_optical_frequencies_cm-1": [151, 287, 405, 707, 1083, 1120, 1432], "highest_polar_longitudinal_frequency_cm-1": 1631}, "structure": {"cell": {"a": 9.638, "c": 8.128}, "sites": [["Ba", "3a", 0, 0, 0], ["Mg", "9d", 0.5488, 0, 0], ["C", "3b", 0, 0, 0.5], ["C", "9e", 0.4496, 0, 0.5], ["O", "9e", 0.5854, 0, 0.5], ["O", "9e", 0.8659, 0, 0.5], ["O", "18f", 0.0121, 0.2164, 0.2007]], "relaxed_in": "r²SCAN", "starting_structure": "a calculated one from the Alexandria database"}, "ground_state": {"method": "r²SCAN", "program": "dft", "energy_above_hull_meV_per_atom": 36, "magnetic_order": "none"}, "notes_on_the_results": {"notes": ["The static permittivity is too unsure to count as a result. A polar vibration, at 24 cm⁻¹, is too near zero to tell whether the crystal would distort, since for such a vibration a real frequency under 25 cm⁻¹ can't be told from an imaginary one. As calculated, the static permittivity would be 8.03 in the plane of a and b and 20.4 along c, with a mean of 12.2. The polar vibrations' mean frequency, weighted by what each adds and taken over inverse squares, is only roughly 33 cm⁻¹.", "The lowest optical vibration's kinetic energy is 44% O and 44% Ba, and the highest one's 72% C and 28% O."]}, "run_times": {"this_property": ["r²SCAN DFPT Γ-point phonons, permittivity and Born charges with their ground state (20 atoms, 54 k-points, further k-points of its own for the field's response): 33 s on 16 vCPUs (AMD EPYC)."]}}